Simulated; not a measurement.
{"formula": "La3Au4Zn2", "space_group": "C2/m", "property": "Mössbauer parameters", "of": {"nucleus": "197Au"}, "method": {"name": "r²SCAN", "program": "dft", "known_error": "Those of linear gold(I) were 11 to 38% too small, and those of square-planar gold(III) up to 1.9 mm/s off, most of all where the measured one is near zero."}, "notes": ["Spin–orbit coupling is left out, which can move the gradients at and beside Au. In our tests it moved some heavy elements' by next to nothing, and Bi's in Bi₂Se₃ by over half.", "The line was fitted to shifts from −1.47 to +2.45 mm/s, so one outside that range may be further off."], "caution": "The crystal's structure or ground state is in some doubt; see the notes after the results.", "values": {"sites": {"Au1": {"isomer_shift_mm_per_s": null, "quadrupole_splitting_mm_per_s": 3.73, "Vzz_1e21_V_per_m2": 34.4, "asymmetry": 0.38, "Vzz_axis": "at 89° to its shortest bond (to Zn)"}, "Au2": {"isomer_shift_mm_per_s": null, "quadrupole_splitting_mm_per_s": 4.11, "Vzz_1e21_V_per_m2": 37.6, "asymmetry": 0.43, "Vzz_axis": "at 87° to its shortest bond (to Zn)"}}}, "structure": {"cell": {"a": 11.112, "b": 4.624, "c": 8.926, "beta": 112.37}, "sites": [["La", "2a", 0, 0, 0], ["La", "4i", 0.3413, 0, 0.3269], ["Au", "4i", 0.0688, 0, 0.3909], ["Au", "4i", 0.285, 0, 0.9337], ["Zn", "4i", 0.3766, 0, 0.7054]], "relaxed_in": "r²SCAN", "starting_structure": "a calculated one from the Open Quantum Materials Database"}, "ground_state": {"method": "r²SCAN", "program": "dft", "energy_above_hull_meV_per_atom": 0, "magnetic_order": "none"}, "notes_on_the_results": {"notes": ["The parameters are for atoms at rest. Velocities are for the γ ray of 77.3 keV. The splitting has the sign of eQVzz, for the ground level's tabulated quadrupole moment Q of +547 mb (Stone, IAEA, INDC(NDS)-0833, 2021). A site's number counts its element's sites in the structure's order.", "At Au1 the isomer shift comes out as +5.41 mm/s.", "At Au2 the isomer shift comes out as +5.79 mm/s.", "By Löwdin's projections in the DFT code, Au1's d orbitals hold 9.64 electrons, and dxy + dx²−y² − (dxz + dyz)/2 − dz² is −0.02, with z along the axis of Vzz; Au2's d orbitals hold 9.63 electrons, and dxy + dx²−y² − (dxz + dyz)/2 − dz² is −0.02, with z along the axis of Vzz. These counts move charge from anions to cations, so they compare only between sites with like neighbours, and to about 0.03 electron. A positive imbalance makes Vzz more positive, but uneven p orbitals, which aren't counted, often outweigh it.", "The isomer shift is against a source in Pt, from the density at the nucleus by a straight line that is fitted to the measured shifts of 12 sites. It misses those by nearly a fifth of their range, so the shift isn't given as a value.", "The remaining notes are on the crystal's structure and ground state.", "Learned potentials relaxed some other structures of this formula and put them higher, and DFT didn't calculate them, so one may still be lower."]}, "run_times": {"this_property": ["r²SCAN single point with electric field gradients (9 atoms, 1,920 k-points): 1.7 min on 16 vCPUs (Intel Xeon).", "r²SCAN single point with electric field gradients on a coarser k-mesh as a check (9 atoms, 980 k-points): 3.9 min on 4 vCPUs (Intel Xeon).", "r²SCAN single point (9 atoms, 480 k-points): 22 s on 16 vCPUs (AMD EPYC).", "Together these used 49 vCPU-minutes."]}}